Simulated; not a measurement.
{"formula": "Cs2AgVS4", "space_group": "Fddd", "property": "relaxed structure and ground state", "method": {"name": "BEEF-vdW", "program": "VASP 6.6.1", "in_general": "The crystal is relaxed with density functional theory in VASP, a plane-wave PAW code, using BEEF-vdW, a nonlocal van der Waals functional that was trained on molecules, solids and surfaces, with spin. DFT starts from a learned potential's guess (PET-MAD or PET-OMat) where that lies near the starting structure, and from the starting structure too where the guess goes far. A few collinear magnetic orders are tried wherever a moment survives, and the relaxation keeps the starting symmetry unless such an order lowers it. All this is at 0 K, for perfectly ordered crystals, without zero-point energy, spin–orbit coupling or a Hubbard U. VASP gives the energies, forces and stresses, and our own optimiser moves the atoms and the cell, with the stress corrected for the finite cutoff."}, "structure": {"origin_choice": 2, "cell": {"a": 5.952, "b": 14.433, "c": 24.962}, "sites": [["Cs", "16g", 0.125, 0.125, 0.4467], ["Ag", "8a", 0.125, 0.125, 0.125], ["V", "8b", 0.125, 0.125, 0.625], ["S", "32h", 0.075, 0.2845, 0.9267]], "relaxed_in": "BEEF-vdW", "starting_structure": "a measured one from the Crystallography Open Database", "before_relaxation": {"space_group": "Fddd", "origin_choice": 2, "cell": {"a": 5.846, "b": 13.943, "c": 24.241}, "sites": [["Cs", "16g", 0.125, 0.125, 0.446], ["Ag", "8a", 0.125, 0.125, 0.125], ["V", "8b", 0.125, 0.125, 0.625], ["S", "32h", 0.0788, 0.2821, 0.9278]]}}, "values": {"volume_Å3_per_atom": 33.5, "density_g_per_cm3": 3.43, "formation_energy_eV_per_atom": -1.045, "band_gap_eV": 1.4, "least_direct_gap_eV": 1.57, "magnetic_order": "none"}, "measured": ["Measured at an unlisted temperature: a = 5.846 Å, b = 13.943 Å and c = 24.241 Å (Tillinski et al., Zeitschrift für anorganische und allgemeine Chemie, 1998; COD 1509287). The relaxed volume is 8.5% larger. In the measured cell, the relaxed fractional coordinates put every atom within 0.05 Å of its measured place."], "notes_on_the_results": {"notes": ["Relaxed Cs₂AgVS₄: space group Fddd, 16 atoms in the primitive cell, 33.50 Å³ per atom, 3.43 g/cm³", "Neighbours: Cs has 8 S at 3.57 to 4.03 Å. Ag has 4 S at 2.56 Å and 2 V at 2.98 Å [AgS₄ tetrahedron, angles 92 to 119°]. V has 4 S at 2.19 Å and 2 Ag at 2.98 Å [VS₄ tetrahedron, angles 107 to 114°]. S has 1 V at 2.19 Å, 1 Ag at 2.56 Å (V–S–Ag 77°) and 4 Cs at 3.57 to 4.03 Å.", "Formation energy: −1.045 eV per atom, from bcc Cs (space group Im-3m), fcc Ag (space group Fm-3m), bcc V (space group Im-3m) and orthorhombic S₈ (space group Fddd).", "Magnetism: no moments survive from a start with parallel spins.", "Band gap (BEEF-vdW): 1.40 eV, indirect, from a point near k = (0.51, 0, 0.05) to Γ. The least direct gap is 1.57 eV, at a point near k = (0.49, 0, 0.05). Here k is in the reciprocal axes of the conventional cell."]}, "run_times": {"this_calculation": ["VASP, BEEF-vdW single point, 2 runs (16 atoms): 59 s (12 k-points, spin-polarised, light settings) and 96 s (40 k-points) on 32 vCPUs.", "The learned potential PET-OMat, finite-difference Hessian to precondition DFT's relaxation (16 atoms): 12 s on 4 vCPUs (AMD EPYC).", "VASP, BEEF-vdW relaxation (16 atoms, 12 k-points, 3 steps): 5.0 min on 32 vCPUs (Intel Xeon).", "VASP, BEEF-vdW single point with band energies (16 atoms, 20 k-points, bands at 129 k-points): 11 min on 32 vCPUs (AMD EPYC).", "Together these used 9.7 vCPU-hours."]}}